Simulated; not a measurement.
{"formula": "RhGa2", "space_group": "Cmcm", "property": "optical response and colour of a metal", "method": {"name": "r²SCAN", "program": "dft", "known_error": "In our tests on 21 metals, its reflectance near 633 nm missed the measured one by 4 percentage points in the median, but by 19 to 28 in copper, TiN and AuAl₂, and in an earlier test by 38 in VN."}, "notes": ["The spectrum is that of independent particles, without local fields or spin–orbit coupling. The free electrons' damping isn't calculated, but taken as 0.1 eV. The transitions between bands are smeared by 0.1 eV, and their lifetimes, which would smooth peaks and dips, are left out.", "A reflectance is a flat surface's at normal incidence, and the colour is that of its mirror reflection in daylight. They and ε are means over polarisations. The film is free-standing and has that mean ε, and the sunlight is AM1.5G. The sphere is far smaller than the wavelength, and a value for a range is a mean over photon energy. The dip is the lowest clear local minimum from 390 to 750 nm, and its place is only rough.", "The lowest plasmon is taken as the first energy at which ε₁ rises through zero with an ε₂ under 2, or under 5 if that zero is sharp. The strongest peak of energy loss can lie far higher. Over 8 eV ε₁ often grazes zero, so the plasmon can be many eV wide, and another zero could have counted. Its energy hasn't been tested against measurement."], "caution": "The crystal's structure or ground state is in some doubt; see the notes after the results.", "values": {"unscreened_plasma_energy_of_free_electrons_eV": 4.2, "least_unscreened_plasma_energy_over_polarisations_eV": 2.8, "polarisation_of_plasmon_and_onset": "along a", "lowest_plasmon_eV": 16.67, "interband_onset_eV": null, "reflectance_percent": {"450 nm": 50, "550 nm": 47, "633 nm": 45, "650 nm": 46}, "permittivity_at_633_nm": {"ε1": 6.3, "ε2": 14}, "dip_in_reflectance": {"wavelength_nm": 620, "reflectance_percent": 45}, "interband_ε2": {"0.5 eV": 31, "0.75 eV": 23, "1 eV": 23, "1.25 eV": 21, "1.5 eV": 18, "2 eV": 14, "3 eV": 17, "5 eV": 10}, "colour_CIELAB": {"L*": 74, "a*": 0, "b*": -3, "C*": 3}, "sunlight_absorbed_by_an_opaque_piece_percent": 47, "daylight_through_a_10_nm_film_percent": 27, "width_of_hyperbolic_range_eV": 0.0, "absorption_of_a_small_sphere_in_water_um2_per_um3": {"400 to 700 nm": 12, "700 to 1350 nm": 5.7}, "mean_interband_ε2_from_800_to_2500_nm": 23}, "structure": {"cell": {"a": 3.76, "b": 13.197, "c": 10.981}, "sites": [["Rh", "4c", 0, 0.145, 0.25], ["Rh", "8f", 0, 0.3599, 0.1224], ["Ga", "4c", 0, 0.7671, 0.25], ["Ga", "4c", 0, 0.9586, 0.25], ["Ga", "8f", 0, 0.1804, 0.0227], ["Ga", "8f", 0, 0.4437, 0.6044]], "relaxed_in": "r²SCAN", "starting_structure": "a guess, made by putting other elements into another crystal's structure, and relaxing or resizing it with learned potentials"}, "ground_state": {"method": "r²SCAN", "program": "dft", "energy_above_hull_meV_per_atom": 13, "magnetic_order": "none"}, "notes_on_the_results": {"notes": ["The free electrons' plasma energy is 4.20 eV (6.0 along a, 2.8 along b and 3.1 along c). The plasmon is given for light polarised along a, where the crystal conducts best. That polarisation's ε₁ first rises through zero at 2.13 eV, but with an ε₂ of 13 that is too damped to count as a plasmon. The lowest zero that is sharp, or has little loss, is the plasmon at 16.67 eV.", "Up to 8 eV, the mean ε₂ of the transitions between bands has a local peak of 19 at 2.8 eV. For light polarised along a, the ε₂ of the transitions between bands is already over 1 at 0.3 eV, the lowest energy that is looked at, so no onset is given. A clear window, in which it stays under 1 just above the plasmon, is looked for only where the plasmon lies under 5 eV.", "At 633 nm, by axis, ε is −2.1 + 13i along a, 10 + 17i along b and 11 + 12i along c. Depending on the polarisation, it reflects 51% along a, 46% along b and 40% along c, a contrast of 11 points.", "The absorption of a small sphere of it in water has no strong, clear peak between 0.5 and 5 eV, but rises to 48 μm² per μm³ by 5 eV. The sphere's plasmon needs ε₁ near −3.5 and a small ε₂.", "From 0.52 eV to 2.12 eV, ε₁ is negative for one polarisation and positive for another, and that is the widest of several such stretches. But to count as hyperbolic it has to be larger in size than ε₂ in both, and no such range is 0.05 eV wide. Within that stretch it comes nearest at 1.50 eV, where ε is −9.5 + 18i along a, 11 + 21i along b and 8.4 + 17i along c.", "The remaining notes are on the crystal's structure and ground state.", "The crystal lies 13 meV per atom above another structure of this formula, one from OQMD in space group Pnma."]}, "run_times": {"this_property": ["r²SCAN single point with independent-particle optics (18 atoms, 240 k-points, 120-point k-mesh for the optics, 245 bands, k·p interpolation between the k-points): 3.4 min on 16 vCPUs (Intel Xeon)."]}}